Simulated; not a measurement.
{"formula": "SrYb(OH)2Br2", "space_group": "P3m1", "property": "spin–orbit splittings at the band edges", "method": {"name": "r²SCAN with spin–orbit coupling", "program": "dft", "known_error": "In our tests on 11 semiconductors with no atom heavier than tellurium, r²SCAN's split-off energies were typically 5% under the measured ones (in Carrier and Wei, arXiv:cond-mat/0403409), while its gaps are usually too narrow, and its spin splittings have had only one test against measurement (Sakano et al., arXiv:1205.3005)."}, "notes": ["The bands, and so the gap, were made self-consistent with spin–orbit coupling, with no atom moved.", "The remaining notes are on the crystal's structure and ground state.", "r²SCAN binds trivalent Yb too weakly, by about 0.6 eV for each Yb atom beyond its usual error, and divalent YbCl₂ by 0.4, in our tests against measurement.", "r²SCAN puts ytterbium's filled 4f states too high, so the real gap may be much wider than r²SCAN's.", "With spin–orbit coupling a gap in r²SCAN is usually too narrow, so it needn't be nearer the real one than the gap without."], "structure": {"cell": {"a": 4.064, "c": 10.445}, "sites": [["Sr", "1a", 0, 0, 0], ["Yb", "1b", "1/3", "2/3", 0.4989], ["O", "1c", "2/3", "1/3", 0.4445], ["O", "1c", "2/3", "1/3", 0.9341], ["H", "1c", "2/3", "1/3", 0.3519], ["H", "1c", "2/3", "1/3", 0.8415], ["Br", "1a", 0, 0, 0.6848], ["Br", "1b", "1/3", "2/3", 0.2018]], "relaxed_in": "r²SCAN", "starting_structure": "a calculated one from the Open Quantum Materials Database"}, "values": {"r²SCAN_gap_without_the_coupling_eV": 0.31, "r²SCAN_gap_with_the_coupling_eV": 0.0}, "ground_state": {"method": "r²SCAN", "program": "dft", "energy_above_hull_meV_per_atom": 69, "magnetic_order": "none"}, "notes_on_the_results": {"notes": ["With the coupling any gap is under 0.05 eV in this functional, so there are no band edges to tell of.", "The remaining notes are on the crystal's structure and ground state.", "Spin–orbit coupling takes the ground state's density of states at the Fermi level from 0.00 to 0.91 per eV per atom."]}, "run_times": {"this_property": ["r²SCAN+SOC single point with band energies (8 atoms, 144 k-points, with a search for the band edges over many further k-points): 34 s on 16 vCPUs (Intel Xeon)."]}}